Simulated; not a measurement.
{"material": "amorphous Sn₅₇Zn₄₃ oxide", "nominal_atomic_percent": {"O": 61.09, "Sn": 22.18, "Zn": 16.73}, "how_its_cells_were_made": "The learned potential PET-MAD-S 1.6 cooled 6 melts of about 99 atoms (starting temperature 3200 to 3600 K) at 70 to 220 K/ps, with its pressure corrected to DFT's, to 45% of their starting temperature, and then to 300 K in a few ps. VASP, in r²SCAN+rVV10 without spin, then relaxed each glass's atoms and volume at 0 K. Springs kept the hot anions from pairing. So fast a quench leaves more disorder than a real glass has, and the composition may really crystallise or unmix.", "cell": "Number 1 of 6. One cell's values scatter about the glass's.", "atoms_in_the_cell": {"O": 61, "Sn": 22, "Zn": 17}, "structure": {"method": "A learned potential's quench, last relaxed in r²SCAN+rVV10 by our DFT code.", "cubic_cell_side_angstrom": 10.726, "positions_angstrom": {"O": [[6.43, 2.59, 5.81], [7.36, 9.26, 2.16], [8.47, 4.87, 6.67], [1.18, 5.0, 10.5], [6.39, 3.33, 8.71], [1.05, 3.4, 8.49], [0.36, 8.63, 5.87], [3.35, 9.68, 8.59], [9.51, 7.67, 0.19], [10.57, 10.35, 7.67], [0.18, 6.39, 2.3], [1.66, 2.07, 1.17], [9.36, 10.49, 10.24], [8.88, 8.08, 7.65], [5.58, 8.23, 6.87], [7.66, 10.56, 7.64], [3.4, 2.89, 5.99], [5.2, 7.8, 3.79], [7.72, 9.49, 5.02], [5.88, 3.97, 3.72], [6.41, 8.96, 9.99], [1.13, 8.32, 9.06], [6.49, 3.45, 1.16], [9.87, 1.42, 2.31], [1.01, 9.85, 0.72], [5.09, 0.62, 2.11], [3.79, 2.71, 9.82], [4.51, 8.52, 1.01], [2.07, 7.58, 1.07], [2.62, 9.89, 5.56], [8.83, 5.31, 9.49], [5.85, 5.12, 6.56], [5.16, 0.38, 5.0], [1.93, 7.76, 3.85], [1.63, 1.04, 3.8], [3.76, 2.5, 3.13], [10.05, 0.36, 5.01], [7.45, 1.41, 3.05], [3.54, 0.06, 0.13], [9.31, 2.39, 10.67], [7.91, 5.99, 3.89], [2.15, 0.9, 7.31], [2.79, 7.56, 6.8], [3.6, 7.09, 9.49], [2.82, 9.77, 2.78], [6.68, 1.0, 10.54], [2.5, 5.19, 5.19], [9.13, 2.21, 8.01], [3.57, 5.64, 2.35], [9.1, 4.56, 1.61], [1.16, 1.1, 9.55], [0.5, 2.77, 6.01], [8.91, 3.43, 4.11], [0.76, 3.88, 3.36], [0.83, 5.85, 7.37], [4.89, 1.33, 7.79], [3.59, 4.82, 7.84], [6.58, 6.39, 1.26], [6.15, 6.45, 8.85], [10.34, 6.15, 5.08], [10.29, 9.29, 3.08]], "Sn": [[7.34, 4.99, 8.28], [5.64, 1.91, 3.71], [1.42, 6.82, 5.5], [8.19, 1.04, 9.27], [9.2, 9.68, 6.32], [1.78, 9.37, 7.33], [0.07, 0.9, 0.51], [3.05, 0.9, 2.05], [4.48, 6.72, 7.6], [8.28, 2.75, 1.78], [3.57, 7.79, 2.68], [7.26, 4.45, 5.08], [0.11, 8.2, 1.51], [1.21, 9.78, 4.15], [3.3, 0.94, 9.01], [9.82, 5.19, 3.42], [4.96, 3.3, 7.19], [0.29, 1.63, 7.73], [1.9, 4.11, 6.78], [2.8, 8.86, 10.4], [10.67, 2.16, 4.13], [6.05, 10.04, 0.89]], "Zn": [[10.23, 4.06, 9.82], [5.56, 4.95, 2.08], [1.78, 5.59, 1.48], [5.56, 7.22, 10.56], [1.69, 6.34, 9.11], [3.24, 0.99, 5.58], [6.97, 7.48, 2.92], [8.4, 6.1, 0.54], [2.06, 3.29, 10.35], [9.65, 6.4, 6.92], [9.88, 8.77, 9.33], [5.59, 2.67, 10.44], [8.48, 10.38, 3.36], [6.93, 8.64, 8.19], [2.8, 4.09, 3.63], [6.33, 0.71, 6.56], [5.69, 9.1, 5.12]]}}, "density": {"method": "The volume that VASP's r²SCAN+rVV10 gave after the learned potential's quench.", "known_error": "It was 4% from the measured density (root mean square) in 45 oxide glasses and dense films.", "g_per_cm3": 6.32}, "thermal_conductivity": {"method": "Calculated by the harmonic theory of Allen and Feldman, in r²SCAN+rVV10 without spin, by our plane-wave PAW DFT code. That relaxed the cell's atoms again at its volume, to 0.003 eV/Å, and found its force constants by perturbation theory, at 500 eV and Γ. They were interpolated to 4×4×4 wavevectors, with the long-ranged forces of the Born charges. A mode's diffusivity sums its couplings to the others by the heat flux, and we gave that sum's delta function a Gaussian's standard deviation of 1 meV, which is four spacings of the lower half of the modes. The modes have Bose–Einstein statistics, and the structure is frozen at every temperature. Anharmonicity, the long free paths of sound waves, any electrons' heat and a film's interfaces are left out.", "known_error": "It usually reads low, and it failed its check on films. For about 55 bulk oxide glasses at room temperature, it gave a median 0.8 of the measured value, and 0.65 to 1.1 for eight in ten. About a quarter of those were measured as diffusivities, which we multiplied by our own heat capacities. For 19 oxide and nitride films the median was 0.8 too, but that range was 0.5 to 1.6, and it predicted the changes between one laboratory's films no better than assuming none. In–Zn and In–Ga–Zn oxides read 0.45 to 0.75, and no oxide of Hf or Zr could be checked. Other temperatures are nearly unchecked, and the cold values can be much lower still, as Si₃N₄'s was at 100 K.", "at_300_k_w_per_m_k": 0.838, "along_x_y_and_z_at_300_k_w_per_m_k": [0.797, 0.864, 0.852], "by_temperature_w_per_m_k": {"100 K": 0.466, "150 K": 0.614, "200 K": 0.717, "250 K": 0.788, "300 K": 0.838, "400 K": 0.899, "500 K": 0.932, "600 K": 0.951}}, "dielectric_response": {"method": "Perturbation theory in r²SCAN+rVV10 by our DFT code, on a shifted 2×2×2 mesh, with the ions' part from the harmonic modes at Γ. One soft mode can dominate that part in a cell.", "known_error": "These weren't themselves checked against measurements. In 356 oxide cells both constants were a median 2% above those of a method in VASP, whose static constant erred by about 25% against measured oxides. That one was 1.6 to 1.8 times too high for five of nine films with much La or Zr, and only 0.4 to 0.6 of the four highest measured constants, those of Nb₂O₅, SrTa₂O₆, LaLuO₃ and a bismuth borate.", "electronic_dielectric_constant": 4.27, "static_dielectric_constant": 16.4, "mean_born_charges_e": {"O": -2.07, "Sn": 4.01, "Zn": 2.25}}, "notes_on_the_results": {"remarks": ["1 of the 6 melts showed Bragg peaks at first, and ended amorphous only when cooled again, faster."]}, "run_times": ["r²SCAN+rVV10 relaxation, perturbation theory with a field and Allen–Feldman sums in our DFT code (100 atoms): 655 s on 16 vCPUs (AMD EPYC)."]}